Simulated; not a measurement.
{"formula": "Ce7O12", "space_group": "R-3", "property": "plasma frequency and Fermi velocity", "method": {"name": "r²SCAN+U (U = 1 eV on Ce)", "program": "The DFT code and BoltzTraP2 26.3.1", "known_error": "In our tests on 28 metals, its plasma frequencies missed the measured ones by 13% in the median and were mostly too high, most of all in the magnets Fe and FeSn, at 1.7 and 2.6 times the measured."}, "notes": ["BoltzTraP2 interpolated the bands from 376 irreducible k-points. The sums over the Fermi surface are at 300 K, without spin–orbit coupling. The plasma frequency is Drude's, unscreened. All electrons are taken to have one mean free path λ, which isn't calculated. Correlations that make electrons heavier are left out.", "These figures depend on the U, and this method can leave a real Mott insulator metallic.", "These are the figures of the magnetic order that is given, and can change much with that order.", "Where Ce's 4f states lie at the Fermi level, their correlation can make the real velocity and plasma frequency far lower.", "The remaining notes are on the crystal's structure and ground state.", "r²SCAN+U can choose the wrong magnetic order, or give one to a crystal that really has none."], "caution": "Some of these results are doubtful; see the notes after them.", "structure": {"cell": {"a": 10.349, "c": 9.632}, "sites": [["Ce", "3a", 0, 0, 0], ["Ce", "18f", 0.0461, 0.2549, 0.6525], ["O", "18f", 0.0347, 0.2205, 0.3978], ["O", "18f", 0.0375, 0.2101, 0.8929]], "relaxed_in": "r²SCAN+U (U = 1 eV on Ce)", "starting_structure": "a measured one from the Crystallography Open Database"}, "values": {"plasma_frequency_eV": 0.22, "rms_fermi_velocity_1e5_m_per_s": 0.12, "resistivity_times_mean_free_path_1e-16_ohm_m2": 139, "lowest_plasma_frequency_eV": 0.19, "highest_plasma_frequency_eV": 0.26, "resistivity_times_mean_free_path_along_best_axis_1e-16_ohm_m2": 104, "resistivity_times_mean_free_path_along_worst_axis_1e-16_ohm_m2": 168, "spin_polarisation_of_current_percent": 100}, "ground_state": {"method": "r²SCAN+U", "program": "dft", "energy_above_hull_meV_per_atom": 0, "magnetic_order": "ferromagnetic", "kind_of_order_is_decided_in_this_method": false}, "notes_on_the_results": {"notes": ["The plasma frequency is 0.19 eV in the ab plane and 0.26 along c, with a root mean square of 0.22.", "The resistivity times λ is 168 × 10⁻¹⁶ Ω m² in the ab plane and 104 along c, with a harmonic mean of 139.", "The mean plasma frequency is 0.22 eV for the majority spin and 0.00 eV for the minority spin, which add in squares. In these sums the two spins have 1.93 and 0.00 states per eV and atom. With one relaxation time, the current's spin polarisation is 100%, in favour of the majority spin.", "A plasma frequency under 0.2 eV may be mostly the k-mesh's noise.", "The remaining notes are on the crystal's structure and ground state.", "The magnetic order is undecided, since the lowest states are too close to rank with confidence.", "The crystal comes out as a metal with its U, which suits insulators: a U favours moments, and an order of charges or orbitals that would open a gap can be missed."]}, "run_times": {"this_property": ["r²SCAN+U single point with band energies, 5 runs (19 atoms, 324 k-points, spin-polarised): from 90 s (bands at 50 k-points) to 5.1 min (bands at 376 k-points) on 16 vCPUs (AMD EPYC), summing to 14 min.", "BoltzTraP2, band interpolation and Boltzmann transport, 3 runs (19 atoms, 8 bands): from 3 s (50 irreducible k-points) to 4 s (376 irreducible k-points) on 4 vCPUs (Intel Xeon), summing to 10 s.", "Together these used 3.6 vCPU-hours."]}}